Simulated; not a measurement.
{"formula": "MgTaB4", "space_group": "P6/mmm", "property": "orbital make-up of the electronic states", "method": {"name": "r²SCAN, with Löwdin's projections of the states", "program": "our DFT code", "known_error": "In our tests on 61 crystals, our DFT code and VASP agreed within 0.05 eV on a centre and 1 point on a share nine times in ten, but another choice of orbitals often changes a share by 10 to 60% of itself, and typically moves a centre by 0.1 eV, or by 0.3 for an early metal's d and 0.7 for a metal's p."}, "notes": ["Our DFT code projects the states on free atoms' orbitals, made orthogonal by Löwdin's method, and our own script averages over energy, so counts and shares are approximate.", "A shell's centre is the mean energy of the middle 80% of its filled states, over all its element's atoms, and its marks are the means around their 10% and 90% points. Its count includes its share of the bonds, so a formally empty shell has one too.", "Energies are from the Fermi level, and states are counted down to −17 eV. A shell may have gaps between its marks, so its centre is a mean and needn't be a level. Weight in a distant band can pull a mark far out, and the centre too.", "Densities of states are of both spins, and are converged to about 5%, except beside narrow peaks and in dips. Those at the Fermi level are averaged over about 0.1 eV, so beside a steep edge they take in its tail.", "The rest of the states lies in shells that aren't named, such as most elements' outer s, or in no orbital, as between the atoms. Most metals' empty p shells aren't projected on, so their neighbours' counts and shares take in part of that weight.", "These states are calculated without spin–orbit coupling, which would split Ta 5d."], "structure": {"cell": {"a": 3.038, "c": 7.02}, "sites": [["Mg", "1a", 0, 0, 0], ["Ta", "1b", 0, 0, 0.5], ["B", "4h", "1/3", "2/3", 0.2571]], "relaxed_in": "r²SCAN", "starting_structure": "a calculated one, made by putting other elements into a structure from the Materials Project or the Crystallography Open Database and relaxing it with the learned potential PET-OMat"}, "values": {"filled_shells": {"Ta 5d": {"electrons_per_atom": 3.8, "centre_eV": -4.41, "lower_mark_eV": -9.7, "upper_mark_eV": -1.0}, "B 2p": {"electrons_per_atom": 2.7, "centre_eV": -5.2, "lower_mark_eV": -10.1, "upper_mark_eV": -2.1}}, "states_at_the_fermi_level_per_eV_per_atom": 0.28, "mean_states_per_eV_per_atom_in_ranges_from_the_fermi_level": {"−1.5 to 0 eV": 0.15, "−0.3 to 0 eV": 0.26, "0 to 0.3 eV": 0.29, "0 to 1.5 eV": 0.17}, "shares_at_the_fermi_level_percent": {"Ta 5d": 43, "B 2p": 39, "the rest": 18}, "states_at_the_fermi_level_per_eV_per_atom_of_its_element": {"Ta 5d": 0.72, "B 2p": 0.16}}, "ground_state": {"method": "r²SCAN", "program": "our DFT code", "energy_above_hull_meV_per_atom": 36, "magnetic_order": "none"}, "repeats": [{"of": "the analysis of the shells", "report": ["Our own script projected VASP's r²SCAN states of our DFT code's structure on free atoms' orbitals, made orthogonal by Löwdin's method, so counts and shares are approximate.", "Filled states per atom, of the shells that this analysis covers, with their centre, and in brackets their mean energies around the 10% and the 90% mark: Ta 5d, 3.8 electrons at −4.40 eV (−9.74 to −0.99); B 2p, 2.8 electrons at −5.24 eV (−10.16 to −2.10).", "Energies are from the Fermi level, and states are counted down to −17 eV. A shell may have gaps between its marks, and a little weight in a distant band can pull either one far out."]}, {"of": "the analysis of the Fermi level", "report": ["Our own script projected VASP's r²SCAN states of our DFT code's structure on free atoms' orbitals, made orthogonal by Löwdin's method, so counts and shares are approximate.", "States at the Fermi level, per eV and per atom of each element: Ta 5d 0.746 and B 2p 0.168. So the states there are 43% Ta 5d, 39% B 2p and 18% in other orbitals.", "All the states, of both spins, per eV and atom: 0.289 at the Fermi level. Below it they average 0.259 over 0.3 eV and 0.146 over 1.5 eV, and above it 0.290 and 0.167.", "Within 1.5 eV of the Fermi level, and averaged over about 0.1 eV, that density is highest (0.31) at +0.10 eV, and stays above half of that from −0.38 to +0.38 eV. It is lowest (0.089) at −0.65 eV."]}], "notes_on_the_results": {"notes": ["Within 1.5 eV of the Fermi level the density of states, per eV and atom and averaged over about 0.1 eV, is highest (0.31) at +0.10 eV. It stays above half of that from −0.38 to +0.38 eV. Within 1.5 eV of the Fermi level it is lowest (0.089) at −0.65 eV."]}, "run_times": {"this_property": ["Our DFT code, r²SCAN single point with density of states (6 atoms, 845 k-points, 6,250-point k-mesh for the density of states): 18 s on 4 vCPUs (Intel Xeon)."]}}